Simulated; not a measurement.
{"formula": "Hf3ZnO", "space_group": "Cmcm", "property": "orbital make-up of the electronic states", "method": {"name": "r²SCAN, with Löwdin's projections of the states", "program": "our DFT code", "known_error": "In our tests on 61 crystals, our DFT code and VASP agreed within 0.05 eV on a centre and 1 point on a share nine times in ten, but another choice of orbitals often changes a share by 10 to 60% of itself, and typically moves a centre by 0.1 eV, or by 0.3 for an early metal's d and 0.7 for a metal's p."}, "notes": ["Our DFT code projects the states on free atoms' orbitals, made orthogonal by Löwdin's method, and our own script averages over energy, so counts and shares are approximate.", "A shell's centre is the mean energy of the middle 80% of its filled states, over all its element's atoms, and its marks are the means around their 10% and 90% points. Its count includes its share of the bonds, so a formally empty shell has one too.", "What a shell has below the lowest energy that is counted, as in the 2s bands of N, O and F, is left out, so its count can be short.", "In our tests against measurement (in arXiv:1505.05245 and arXiv:2007.11150), r²SCAN put the d states of Zn and Cd 1.6 to 3.2 eV too high.", "Energies are from the Fermi level, and states are counted down to −12 eV, or −17 for Zn 3d. A shell may have gaps between its marks, so its centre is a mean and needn't be a level. Weight in a distant band can pull a mark far out, and the centre too.", "Densities of states are of both spins, and are converged to about 5%, except beside narrow peaks and in dips. Those at the Fermi level are averaged over about 0.1 eV, so beside a steep edge they take in its tail.", "The rest of the states lies in shells that aren't named, such as most elements' outer s, or in no orbital, as between the atoms. Most metals' empty p shells aren't projected on, so their neighbours' counts and shares take in part of that weight.", "These states are calculated without spin–orbit coupling, which would split Hf 5d."], "values": {"filled_shells": {"Hf 5d": {"electrons_per_atom": 3.1, "centre_eV": -2.17, "lower_mark_eV": -7.1, "upper_mark_eV": -0.3}, "Zn 3d": {"electrons_per_atom": 9.9, "centre_eV": -7.38, "lower_mark_eV": -7.5, "upper_mark_eV": -7.3}, "O 2p": {"electrons_per_atom": 4.8, "centre_eV": -7.76, "lower_mark_eV": -8.4, "upper_mark_eV": -6.0}}, "states_at_the_fermi_level_per_eV_per_atom": 0.51, "mean_states_per_eV_per_atom_in_ranges_from_the_fermi_level": {"−1.5 to 0 eV": 0.61, "−0.3 to 0 eV": 0.64, "0 to 0.3 eV": 0.44, "0 to 1.5 eV": 0.51}, "shares_at_the_fermi_level_percent": {"Hf 5d": 85, "O 2p": 2, "Zn 3d": 1, "the rest": 12}, "states_at_the_fermi_level_per_eV_per_atom_of_its_element": {"Hf 5d": 0.73, "Zn 3d": 0.033, "O 2p": 0.043}}, "structure": {"cell": {"a": 3.351, "b": 11.059, "c": 8.729}, "sites": [["Hf", "4c", 0, 0.0513, 0.25], ["Hf", "8f", 0, 0.3671, 0.0456], ["Zn", "4c", 0, 0.749, 0.25], ["O", "4a", 0, 0, 0]], "relaxed_in": "r²SCAN", "starting_structure": "a calculated one from the Alexandria database"}, "ground_state": {"method": "r²SCAN", "program": "our DFT code", "energy_above_hull_meV_per_atom": 40, "magnetic_order": "none"}, "notes_on_the_results": {"notes": ["Within 1.5 eV of the Fermi level the density of states, per eV and atom and averaged over about 0.1 eV, is highest (0.92) at −1.45 eV. It stays above half of that from −2.23 to −1.12 eV, which reaches beyond those 1.5 eV. Within 1.5 eV of the Fermi level it is lowest (0.41) at +0.25 eV."]}, "run_times": {"this_property": ["Our DFT code, r²SCAN single point with density of states (10 atoms, 484 k-points, 3,200-point k-mesh for the density of states): 44 s on 16 vCPUs (AMD EPYC)."]}}